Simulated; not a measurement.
{"formula": "Mg5Ga4Ge", "space_group": "P4/mmm", "property": "relaxed structure and formation energy", "method": {"name": "r²SCAN", "program": "our DFT code", "known_error": "On alloys and other crystals with few anions or none in our tests, it missed measured formation enthalpies by 0.05 eV per atom and volumes by 1.5% on average. Its competing phases and elements may have used any of our builds. Put on one zero, their energies agreed within 0.13 meV per atom in nine of ten, but about one magnetic run in fifty ended in another state."}, "notes": ["A learned potential took the relaxation's first steps, and DFT finished it. No distortion of lower symmetry was looked for, except any that an order of spins or orbitals brings, so the crystal may be unstable against one.", "The hull is built from a list of measured and predicted phases of these elements, in the same method. Most of those were relaxed by a learned potential and then loosely by DFT, which in a few left the potential's cell as it was.", "The states at the Fermi level are averaged over about 0.1 eV.", "A label such as Mg1 counts that element's sites, in the structure's order.", "The formation energy is relative to hcp Mg, α-Ga and diamond Ge.", "Our list of phases has no other structure of this formula, so none was compared."], "structure": {"cell": {"a": 3.056, "c": 19.834}, "sites": [["Mg", "1a", 0, 0, 0], ["Mg", "2g", 0, 0, 0.2006], ["Mg", "2g", 0, 0, 0.4007], ["Ga", "2h", 0.5, 0.5, 0.1002], ["Ga", "2h", 0.5, 0.5, 0.3007], ["Ge", "1d", 0.5, 0.5, 0.5]], "relaxed_in": "r²SCAN", "before_relaxation": {"source": "a calculated one from the Alexandria database", "space_group": "P4/mmm", "cell": {"a": 3.061, "c": 20.4}, "sites": [["Mg", "1a", 0, 0, 0], ["Mg", "2g", 0, 0, 0.2023], ["Mg", "2g", 0, 0, 0.4033], ["Ga", "2h", 0.5, 0.5, 0.1011], ["Ga", "2h", 0.5, 0.5, 0.3032], ["Ge", "1d", 0.5, 0.5, 0.5]]}}, "values": {"formation_energy_eV_per_atom": -0.109, "energy_above_hull_meV_per_atom": 111, "cohesive_energy_eV_per_atom": 2.49, "band_gap_eV": 0.0, "states_at_fermi_level_per_eV_per_atom": 0.32, "unenhanced_sommerfeld_coefficient_mJ_per_K2_per_mol_of_atoms": 0.74, "density_g_per_cm3": 4.24, "volume_Å3_per_atom": 18.52, "magnetic_order": "none", "dimensions_of_bonding": 3, "is_polar": false, "nearest_neighbours_Å": {"Mg–Ge": 2.92, "Mg–Ga": 2.93}, "neighbours": {"Mg1": "8 Ga at 2.94 Å and 4 Mg at 3.06 Å [cuboctahedron]", "Mg2": "8 Ga (4 at 2.93 and 4 at 2.94 Å) and 4 Mg at 3.06 Å [cuboctahedron]", "Mg3": "4 Ge at 2.92 Å, 4 Ga at 2.93 Å and 4 Mg at 3.06 Å", "Ga1": "8 Mg at 2.94 Å and 4 Ga at 3.06 Å [cuboctahedron]", "Ga2": "8 Mg at 2.93 Å and 4 Ga at 3.06 Å [cuboctahedron]", "Ge": "8 Mg at 2.92 Å and 4 Ge at 3.06 Å [cuboctahedron]"}, "shortest_distances_of_other_pairs_Å": {"Ga–Ge": 3.95}, "lowest_mixture_of_other_formulas": [{"formula": "MgGa", "space_group": "Cmcm", "share_of_atoms": 0.4, "formation_energy_eV_per_atom": -0.173, "structure_is_by_analogy": true}, {"formula": "MgGa2", "space_group": "P6_3/mmc", "share_of_atoms": 0.3, "formation_energy_eV_per_atom": -0.149, "structure_is_from": "the Materials Project"}, {"formula": "Mg2Ge", "space_group": "Fm-3m", "share_of_atoms": 0.3, "formation_energy_eV_per_atom": -0.351, "structure_is_from": "the Materials Project"}], "energy_above_that_mixture_meV_per_atom": 111}, "repeats": [{"of": "relaxation and ground state", "report": ["VASP relaxed Mg₅Ga₄Ge again in r²SCAN, from our DFT code's structure but with its own starting spins, with VASP's own PAW files and energies of the elements. Our DFT code's values are in brackets.", "It has space group P4/mmm, with a = 3.028 Å (3.056 Å), c = 20.117 Å (19.834 Å), and no atom shifted by more than 0.013 Å within the cell.", "Formation energy: −0.113 eV per atom (−0.109).", "Volume: 18.45 Å³ per atom (18.52).", "Gap: 0.00 eV (0.00)."], "run_times": {"this_calculation": ["The learned potential PET-OMat, finite-difference Hessian to precondition DFT's relaxation, 2 runs (10 atoms): 11 to 13 s each on 4 vCPUs (AMD EPYC)."]}}], "notes_on_the_results": {"notes": ["No moments survive from a start with parallel spins."]}, "run_times": {"relaxation_and_ground_state": ["The learned potential PET-MAD, first guess at the structure, which DFT may not use (10 atoms): 9 s on 4 vCPUs (Intel Xeon).", "Our DFT code, r²SCAN single point, 4 runs (10 atoms): from 9 s (196 k-points, light settings) to 16 s (512 k-points) on 4 vCPUs (AMD EPYC), summing to 51 s.", "Our DFT code, r²SCAN relaxation (10 atoms, 196 k-points, 6 steps): 19 s on 4 vCPUs (AMD EPYC).", "Our DFT code, r²SCAN relaxation (10 atoms, 512 k-points, 5 steps): 10 s on 16 vCPUs (AMD EPYC).", "Our DFT code, r²SCAN single point with band energies (10 atoms, 242 k-points, bands at 147 k-points): 9 s on 16 vCPUs (AMD EPYC).", "Together these used 10 vCPU-minutes."]}}